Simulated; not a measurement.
{"formula": "C17H16Br2N2", "space_group": "P2_1", "property": "orbital make-up of the electronic states", "method": {"name": "r²SCAN+rVV10, with Löwdin's projections of the states", "program": "our DFT code", "known_error": "In our tests on 61 crystals, our DFT code and VASP agreed within 0.05 eV on a centre and 1 point on a share nine times in ten, but another choice of orbitals often changes a share by 10 to 60% of itself, and typically moves a centre by 0.1 eV, or by 0.3 for an early metal's d and 0.7 for a metal's p."}, "notes": ["Our DFT code projects the states on free atoms' orbitals, made orthogonal by Löwdin's method, and our own script averages over energy, so counts and shares are approximate.", "A shell's centre is the mean energy of the middle 80% of its filled states, over all its element's atoms, and its marks are the means around their 10% and 90% points. Its count includes its share of the bonds, so a formally empty shell has one too.", "What a shell has below the lowest energy that is counted, as in the 2s bands of N, O and F, is left out, so its count can be short.", "Energies are from the valence-band top, and states are counted down to −12 eV. A shell may have gaps between its marks, so its centre is a mean and needn't be a level. Weight in a distant band can pull a mark far out, and the centre too.", "The shares of the highest filled and the lowest empty state are means over any states that are degenerate with them. Those within 0.3 eV can differ, since a flatter band nearby can outweigh that state.", "The rest of the states lies in shells that aren't named, such as most elements' outer s, or in no orbital, as between the atoms.", "These states are calculated without spin–orbit coupling, which would split Br 4p.", "The remaining notes are on the crystal's structure and ground state.", "In a crystal of molecules, the gap in r²SCAN+rVV10 was typically 35 to 45% narrower than by G₀W₀ in our tests."], "values": {"filled_shells": {"C 2p": {"electrons_per_atom": 2.8, "centre_eV": -5.23, "lower_mark_eV": -9.4, "upper_mark_eV": -1.4}, "H 1s": {"electrons_per_atom": 0.7, "centre_eV": -5.65, "lower_mark_eV": -9.9, "upper_mark_eV": -3.1}, "N 2p": {"electrons_per_atom": 3.4, "centre_eV": -4.39, "lower_mark_eV": -9.1, "upper_mark_eV": -0.1}, "Br 4p": {"electrons_per_atom": 5.0, "centre_eV": -2.84, "lower_mark_eV": -5.9, "upper_mark_eV": -1.3}}, "shares_within_0.3_eV_of_the_valence_band_top_percent": {"N 2p": 51, "C 2p": 37, "H 1s": 4, "Br 4p": 3, "the rest": 5}, "shares_within_0.3_eV_of_the_conduction_band_bottom_percent": {"C 2p": 82, "H 1s": 5, "Br 4p": 4, "the rest": 10}, "shares_of_the_highest_filled_state_percent": {"N 2p": 53, "C 2p": 35, "H 1s": 4, "Br 4p": 3, "the rest": 5}, "shares_of_the_lowest_empty_state_percent": {"C 2p": 83, "H 1s": 4, "Br 4p": 3, "the rest": 10}}, "structure": {"cell": {"a": 7.613, "b": 8.228, "c": 11.872, "beta": 96.67}, "sites": [["C", "2a", 0.0325, 0, 0.4385], ["C", "2a", 0.0078, 0.4632, 0.4531], ["C", "2a", 0.0414, 0.5259, 0.7723], ["C", "2a", 0.0886, 0.4748, 0.6571], ["C", "2a", 0.1262, 0.9804, 0.649], ["C", "2a", 0.1756, 0.4011, 0.4422], ["C", "2a", 0.2534, 0.4031, 0.6468], ["C", "2a", 0.2738, 0.7987, 0.9036], ["C", "2a", 0.2795, 0.3589, 0.8455], ["C", "2a", 0.2935, 0.3688, 0.5372], ["C", "2a", 0.3118, 0.6459, 0.8606], ["C", "2a", 0.3415, 0.5591, 0.1623], ["C", "2a", 0.3863, 0.9303, 0.8996], ["C", "2a", 0.4119, 0.2606, 0.185], ["C", "2a", 0.4549, 0.414, 0.1474], ["C", "2a", 0.4743, 0.6288, 0.8167], ["C", "2a", 0.4767, 0.9688, 0.2336], ["H", "2a", -0.0059, 0.6513, 0.768], ["H", "2a", 0.0637, 0.0125, 0.7243], ["H", "2a", 0.0664, 0.9505, 0.2029], ["H", "2a", 0.1612, 0.0513, 0.4284], ["H", "2a", 0.1958, 0.8652, 0.6671], ["H", "2a", 0.2263, 0.0713, 0.6366], ["H", "2a", 0.1788, 0.2637, 0.8381], ["H", "2a", 0.2128, 0.3738, 0.359], ["H", "2a", 0.202, 0.5269, 0.1571], ["H", "2a", 0.2879, 0.2431, 0.2201], ["H", "2a", 0.3567, 0.6503, 0.0975], ["H", "2a", 0.3498, 0.0463, 0.9331], ["H", "2a", 0.3764, 0.3348, 0.9187], ["H", "2a", 0.3757, 0.9068, 0.1756], ["H", "2a", 0.3814, 0.6152, 0.2449], ["H", "2a", 0.42, 0.9907, 0.3126], ["N", "2a", 0.1918, 0.5137, 0.8615], ["N", "2a", 0.3706, 0.3603, 0.7442], ["Br", "2a", 0.0597, 0.8353, 0.9681], ["Br", "2a", 0.4902, 0.7626, 0.4839]], "relaxed_in": "r²SCAN+rVV10", "starting_structure": "a measured one from the Crystallography Open Database"}, "ground_state": {"method": "r²SCAN+rVV10", "program": "our DFT code", "energy_above_hull_meV_per_atom": 253, "magnetic_order": "none"}, "run_times": {"this_property": ["Our DFT code, r²SCAN+rVV10 single point with density of states (74 atoms, 36 k-points, 280-point k-mesh for the density of states): 6.8 min on 16 vCPUs (Intel Xeon)."]}}